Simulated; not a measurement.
{"formula": "NaGaTe2", "space_group": "I4/mcm", "property": "large polarons", "method": {"name": "r²SCAN+rVV10, by Fröhlich's model and Feynman's solution of it, from the band masses, the Born charges and the vibrations at Γ, with the response to a field in r²SCAN", "program": "dft", "known_error": "In our tests on six simple semiconductors and halides, the electrons' coupling lay within 20% of the value that follows from measurements in five (listed by Devreese, arXiv:cond-mat/0004497) and was half of it in CuCl (whose measured phonon we took from memory), and holes, edges of d or f bands and compounds of Pb, Bi or Po weren't tested."}, "notes": ["Spin–orbit coupling is left out. Where an edge is made of the levels of Te, other than s levels, it can change that carrier's mass severalfold, and the other values change with the mass.", "Masses are in electron masses, at the polar phonons' energy from each band edge, and α is the Fröhlich coupling. The model leaves out short-range forces, which can trap a carrier whatever its α.", "Here k is in the reciprocal vectors of the cell that is given."], "caution": "Some of these results are doubtful; see the notes after them.", "structure": {"cell": {"a": 8.159, "c": 6.807}, "sites": [["Na", "4a", 0, 0, 0.25], ["Ga", "4b", 0, 0.5, 0.25], ["Te", "8h", 0.1755, 0.6755, 0]], "relaxed_in": "r²SCAN+rVV10", "starting_structure": "a calculated one from the Materials Project"}, "values": {"electron_frohlich_coupling": 0.749, "electron_polaron_binding_meV": 14, "electron_polaron_mass_m_e": 0.25, "hole_frohlich_coupling": 1.15, "hole_polaron_binding_meV": 22, "hole_polaron_mass_m_e": 0.61, "mean_longitudinal_polar_phonon_meV": 19}, "ground_state": {"method": "r²SCAN+rVV10", "program": "dft", "energy_above_hull_meV_per_atom": 0, "magnetic_order": "none"}, "notes_on_the_results": {"notes": ["ε∞ is 8.35 and ε₀ is 16.1, and 1/ε∞ − 1/ε₀, as a mean over directions, is 0.0582. The longitudinal polar modes that screen most lie between 9 and 27 meV.", "Electrons, at the zone-boundary point k = (1, 0, 0): the conductivity mass is 0.22, and α uses ⟨√m⟩² = 0.22. Summed over the polar modes, α is 0.75, and with a mean phonon of 19 meV the length √(ħ/2mω) is 30.1 Å. The polaron is bound by 14.3 meV, and its mass is 0.25.", "Holes, at a point near k = (0.25, 0.25, 0): the conductivity mass is 0.48, and α uses ⟨√m⟩² = 0.53. Summed over the polar modes, α is 1.15, and with a mean phonon of 19 meV the length √(ħ/2mω) is 19.5 Å. The polaron is bound by 22.0 meV, and its mass is 0.61. With the band's anisotropy, the coupling is taken to add to the polaron's mass as α = 1.30 would in a round band. By direction and band, the masses run from about 0.27 to 0.98 or more, so one mass stands for them only roughly. Another valley at the zone-boundary point k = (1, 0, 0), 0.15 eV further from the gap, is left out.", "With so narrow a calculated gap, ε∞ and a light band's mass can be far off, and the polarons' values with them.", "The remaining notes are on the crystal's structure and ground state.", "An estimate puts this formula's other structure higher. It rests on a stored DFT result in the DFT code's r²SCAN, shifted by a fit to the scale of the DFT code's r²SCAN+rVV10. Only the shift depends on a structure that a learned potential relaxed.", "In r²SCAN+rVV10, a gap as narrow as this crystal's is often half the real one, or less."]}, "run_times": {"this_property": ["r²SCAN+rVV10 finite-difference Γ-point phonons with their ground state (8 atoms, 192 k-points): 52 s on 16 vCPUs (Intel Xeon).", "r²SCAN DFPT permittivity and Born charges with their ground state (8 atoms, 192 k-points, further k-points of its own for the field's response): 30 s on 16 vCPUs (AMD EPYC).", "r²SCAN+rVV10 single point with band energies, 4 runs (8 atoms, 5×5×5 k-mesh): from 17 s (bands at 13 k-points) to 31 s (bands at 49 k-points) on 4 vCPUs (Intel Xeon), summing to 88 s.", "r²SCAN+rVV10 single point with band energies (8 atoms, 5×5×5 k-mesh, bands at 91 k-points): 9 s on 16 vCPUs (Intel Xeon).", "Together these used 30 vCPU-minutes."]}}